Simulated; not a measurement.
{"formula": "CaNiP4O12", "space_group": "C2/c", "property": "electric field gradients and quadrupole couplings", "method": {"name": "r²SCAN+U (U = 2.4 eV on Ni)", "program": "our DFT code", "known_error": "In our tests on 74 crystals, none a known magnet or with a U, 83 quadrupole couplings lay typically 10% from the measured ones, but small ones can be far off, and in four salts with nearly degenerate d orbitals Fe's Mössbauer splittings were mostly 1.6 to 3 times too large."}, "notes": ["The gradients are for atoms at rest. Vzz is the tensor's principal value of largest size. A coupling is the size of eQVzz/h, for the isotope's tabulated quadrupole moment Q (Stone, IAEA, INDC(NDS)-0833, 2021). A site's number counts its element's sites in the structure's order.", "The gradient at Ni is less sure than the known error says. In our repeats of gradients over 0.3 × 10²¹ V/m² that passed our other checks, our DFT code's and VASP's sizes differed by over a quarter at 17 of 48 sites of Ni and 12 of 44 of Ir, against 4% of all others.", "The gradients are those of the magnetic state, whose order, uneven filling of the orbitals or slight distortion can give a site a gradient or an asymmetry that the structure's symmetry forbids. Where it makes a site's atoms differ, the largest is given. An NQR line leaves out the hyperfine field of that order, which would split it.", "The remaining notes are on the crystal's structure and ground state.", "In our tests on oxides of divalent Mn or Ni, the gap in r²SCAN with a U was mostly too narrow, by up to 1.8 eV.", "r²SCAN+U can choose the wrong magnetic order, or give one to a crystal that really has none."], "caution": "Some of these results are doubtful; see the notes after them.", "values": {"sites": {"Ca": {"Vzz_1e21_V_per_m2": 1.89, "asymmetry": 0.9, "isotope": "43Ca", "quadrupole_coupling_size_MHz": 1.86, "highest_NQR_line_MHz": 0.365}, "Ni": {"Vzz_1e21_V_per_m2": -1.55, "asymmetry": 0.23, "isotope": "61Ni", "quadrupole_coupling_size_MHz": 6.05, "highest_NQR_line_MHz": 3.05}, "P1": {"Vzz_1e21_V_per_m2": -7.28, "asymmetry": 0.54}, "P2": {"Vzz_1e21_V_per_m2": -6.86, "asymmetry": 0.69}, "O1": {"Vzz_1e21_V_per_m2": 8.04, "asymmetry": 0.13, "Vzz_axis": "towards a neighbouring P", "isotope": "17O", "quadrupole_coupling_size_MHz": 4.98, "highest_NQR_line_MHz": 1.49}, "O2": {"Vzz_1e21_V_per_m2": 8.89, "asymmetry": 0.4, "Vzz_axis": "towards a neighbouring P", "isotope": "17O", "quadrupole_coupling_size_MHz": 5.5, "highest_NQR_line_MHz": 1.6}, "O3": {"Vzz_1e21_V_per_m2": 13.3, "asymmetry": 0.43, "Vzz_axis": "at 25° to its shortest bond (to P)", "isotope": "17O", "quadrupole_coupling_size_MHz": 8.24, "highest_NQR_line_MHz": 2.39}, "O4": {"Vzz_1e21_V_per_m2": 14.2, "asymmetry": 0.24, "Vzz_axis": "at 19° to its shortest bond (to P)", "isotope": "17O", "quadrupole_coupling_size_MHz": 8.82, "highest_NQR_line_MHz": 2.62}, "O5": {"Vzz_1e21_V_per_m2": 9.35, "asymmetry": 0.37, "Vzz_axis": "towards a neighbouring P", "isotope": "17O", "quadrupole_coupling_size_MHz": 5.79, "highest_NQR_line_MHz": 1.69}, "O6": {"Vzz_1e21_V_per_m2": 10.1, "asymmetry": 0.05, "Vzz_axis": "towards a neighbouring P", "isotope": "17O", "quadrupole_coupling_size_MHz": 6.23, "highest_NQR_line_MHz": 1.87}}}, "structure": {"cell": {"a": 12.15, "b": 8.711, "c": 9.785, "beta": 118.21}, "sites": [["Ca", "4e", 0, 0.5509, 0.25], ["Ni", "4c", 0.25, 0.25, 0], ["P", "8f", 0.0024, 0.2195, 0.4704], ["P", "8f", 0.1919, 0.0017, 0.6975], ["O", "8f", 0.0393, 0.3609, 0.4209], ["O", "8f", 0.0583, 0.2346, 0.9266], ["O", "8f", 0.0863, 0.1188, 0.1789], ["O", "8f", 0.1227, 0.1121, 0.5512], ["O", "8f", 0.2119, 0.4163, 0.8289], ["O", "8f", 0.2356, 0.0849, 0.845]], "relaxed_in": "r²SCAN+U (U = 2.4 eV on Ni)", "starting_structure": "a calculated one from the Materials Project"}, "ground_state": {"method": "r²SCAN+U", "program": "our DFT code", "energy_above_hull_meV_per_atom": 2, "magnetic_order": "antiferromagnetic"}, "notes_on_the_results": {"notes": ["By Löwdin's projections, O3's p orbital along the axis of Vzz holds 1.47 electrons, and the two across it 1.80 each on average; O4's p orbital along the axis of Vzz holds 1.48 electrons, and the two across it 1.82 each on average; O6's p orbital along the axis of Vzz holds 1.57 electrons, and the two across it 1.78 each on average. These counts move charge from anions to cations, so they compare only between sites with like neighbours, and to about 0.03 electron. In our tests such counts followed large changes of a gradient, but not always those of about 10%.", "Where the asymmetry is near 1, Vzz's sign and axis say little."]}, "run_times": {"this_property": ["Our DFT code, r²SCAN+U single point with electric field gradients (36 atoms, 84 k-points, spin-polarised): 63 s on 16 vCPUs (AMD EPYC).", "Our DFT code, r²SCAN+U single point (36 atoms, 84 k-points, spin-polarised): 95 s on 16 vCPUs (AMD EPYC).", "Together these used 42 vCPU-minutes."]}}